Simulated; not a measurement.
{"formula": "SrCa3Ge2", "space_group": "Pmc2_1", "property": "Seebeck coefficient against doping and temperature", "of": {"carriers": "electrons"}, "method": {"name": "Boltzmann equation at a constant relaxation time, on r²SCAN's bands with spin–orbit coupling", "program": "The DFT code and BoltzTraP2 26.3.1", "known_error": "In our tests on 18 doped crystals with gaps under 1 eV in r²SCAN, it missed 76 measured coefficients by 24 μV/K in the median, and nine in ten by under 100. Our checks add no k-points between the lines that a note describes, so a value can occasionally be off by several times what they show, above all where many bands cross near an edge, as in a supercell."}, "notes": ["Each mass is that of one parabolic band with as many electrons and the same conductivity or Seebeck coefficient. Those are of the electrons alone, and count the undoped crystal's own among them.", "The values without an axis are for grains of all orientations side by side.", "While one sign of carrier conducts, the coefficient depends on how the relaxation time changes with energy, and not on its length. The second set of values has scattering in proportion to the density of states, which in doped crystals missed measurements by more, nearly always falling short, and sometimes had the wrong sign.", "Doping only moves the Fermi level in the static crystal's bands, which is crude at 10²¹ per cm³. Phonon drag and polarons are left out, and whether the crystal can be so doped or so heated isn't calculated."], "caution": "Some of these results are doubtful; see the notes after them.", "structure": {"cell": {"a": 4.894, "b": 9.051, "c": 7.909}, "sites": [["Sr", "2a", 0, 0.071, 0], ["Ca", "2a", 0, 0.33, 0.3693], ["Ca", "2b", 0.5, 0.1798, 0.6684], ["Ca", "2b", 0.5, 0.4262, 0.0429], ["Ge", "2a", 0, 0.3563, 0.7557], ["Ge", "2b", 0.5, 0.1489, 0.2795]], "relaxed_in": "r²SCAN", "starting_structure": "a calculated one from the Alexandria database"}, "values": {"net_doping_per_cm3": [1e+18, 1e+19, 1e+20, 1e+21], "seebeck_coefficient_microvolt_per_K": {"300 K": [-364, -178, -61, -43], "600 K": [-469, -279, -135, -82], "900 K": [-346, -362, -207, -111]}, "seebeck_coefficient_with_scattering_by_density_of_states_microvolt_per_K": {"300 K": [-315, -133, -5, 2], "600 K": [-399, -206, -38, 20], "900 K": [-374, -263, -85, 20]}, "seebeck_coefficient_by_axis_microvolt_per_K": {"a": {"300 K": [-362, -176, -56, -39], "600 K": [-463, -272, -122, -72], "900 K": [-412, -351, -189, -98]}, "b": {"300 K": [-368, -183, -77, -40], "600 K": [-488, -299, -160, -83], "900 K": [-460, -395, -233, -121]}, "c": {"300 K": [-369, -182, -67, -58], "600 K": [-474, -294, -158, -104], "900 K": [-85, -373, -240, -132]}}, "conductivity_over_relaxation_time_1e18_per_ohm_m_s": {"300 K": [0.098, 0.95, 7.6, 36], "600 K": [0.084, 0.82, 6.6, 35], "900 K": [0.15, 0.65, 5.4, 32]}, "conductivity_over_relaxation_time_by_axis_1e18_per_ohm_m_s": {"a": {"300 K": [0.21, 2.0, 16, 59], "600 K": [0.17, 1.7, 13, 57], "900 K": [0.28, 1.3, 10, 52]}, "b": {"300 K": [0.044, 0.43, 3.9, 26], "600 K": [0.041, 0.4, 3.7, 24], "900 K": [0.075, 0.35, 3.2, 22]}, "c": {"300 K": [0.04, 0.4, 3.4, 24], "600 K": [0.037, 0.36, 3.1, 24], "900 K": [0.1, 0.32, 2.8, 22]}}, "undoped_seebeck_coefficient_microvolt_per_K": {"600 K": -305, "900 K": -260}, "undoped_seebeck_coefficient_with_scattering_by_density_of_states_microvolt_per_K": {"600 K": -559, "900 K": -380}, "undoped_seebeck_coefficient_by_axis_microvolt_per_K": {"a": {"600 K": -553, "900 K": -376}, "b": {"600 K": -540, "900 K": -428}, "c": {"600 K": 273, "900 K": 81}}, "undoped_conductivity_over_relaxation_time_1e18_per_ohm_m_s": {"600 K": 0.0072, "900 K": 0.12}, "undoped_conductivity_over_relaxation_time_by_axis_1e18_per_ohm_m_s": {"a": {"600 K": 0.012, "900 K": 0.21}, "b": {"600 K": 0.0029, "900 K": 0.057}, "c": {"600 K": 0.0064, "900 K": 0.099}}, "undoped_carriers_of_each_sign_per_cm3": {"600 K": 6.3e+16, "900 K": 1.5e+18}, "fermi_level_above_the_conduction_band_bottom_eV": {"300 K": [-0.04, 0.03, 0.18, 0.4], "600 K": [-0.15, -0.02, 0.15, 0.38], "900 K": [-0.24, -0.11, 0.09, 0.35]}, "conductivity_mass_in_electron_masses": {"300 K": [0.29, 0.3, 0.37, 0.78], "600 K": [0.34, 0.35, 0.42, 0.81], "900 K": [0.44, 0.45, 0.52, 0.88]}, "seebeck_mass_in_electron_masses": {"300 K": [0.36, 0.37, 0.45, 1.4], "600 K": [0.42, 0.43, 0.57, 1.4], "900 K": [0.58, 0.6, 0.73, 1.4]}, "highest_power_factor_over_relaxation_time_1e10_W_per_m_K2_s": {"300 K": 6.7, "600 K": 23, "900 K": 39}, "doping_at_that_power_factor_per_cm3": {"300 K": 1e+21, "600 K": 1e+21, "900 K": 1e+21}, "seebeck_coefficient_at_that_power_factor_microvolt_per_K": {"300 K": -43, "600 K": -82, "900 K": -111}, "with_a_coefficient_of_at_least_100_microvolt_per_K": {"highest_power_factor_over_relaxation_time_1e10_W_per_m_K2_s": {"300 K": 3.2, "600 K": 19}, "doping_at_that_power_factor_per_cm3": {"300 K": 2e+19, "600 K": 4e+20}, "seebeck_coefficient_at_that_power_factor_microvolt_per_K": {"300 K": -134, "600 K": -101}}, "gap_of_these_bands_eV": 0.69}, "ground_state": {"method": "r²SCAN", "program": "dft", "energy_above_hull_meV_per_atom": 6, "magnetic_order": "none"}, "notes_on_the_results": {"notes": ["The undoped crystal's own electrons and holes change the coefficient by 10 μV/K or more up to 10¹⁸ per cm³ at 900 K, and the second set's often at heavier doping and lower temperature too. Those values hang on the gap, and on giving electrons and holes the same relaxation time. r²SCAN usually makes a gap too narrow. HSE06 gives these bands a gap of 0.81 eV.", "The bands have a gap of 0.69 eV, against a gap of 0.70 eV without spin–orbit coupling.", "Within 0.3 eV of their bottom, the conduction bands have minima at Γ (one valley) and at the zone-boundary point k = (0.5, 0.5, 0) (one valley, 0.22 eV higher). Here k is in the reciprocal axes of the conventional cell. Valleys with a barrier of under 15 meV between them count as one. Where two bands cross, the interpolation can make the crossing look like a valley.", "The sums count the calculated bands' states within 1.2 eV of the band edges, with BoltzTraP2's limit on the Fermi function's argument (fd._FD_XMAX) set to 60. For the second set, our script finds the mean squared velocity at each energy in bins of 0.005 meV, on up to eight randomly shifted k-meshes.", "BoltzTraP2 interpolated the bands from 512 k-points that symmetry leaves distinct, and misses further points near the edges by about 1 meV. The crystal's lattice planes lie up to 9.1 Å apart, so each k-point near a band edge was put on a line of 12 across the zone, at right angles to those planes. As a check, the sums were repeated with lines of half as many, and with a Fourier series that is smoother from one line to the next, each time with other random shifts. That changes the given tables of Seebeck coefficients and conductivities by 3% or less, with a coefficient's size taken as at least 86 μV/K and at most 500.", "The undoped values hang on the gap, and the coefficient above all on the assumption that electrons and holes have the same relaxation time. At 600 K they hold only for a perfect crystal, since a real one's defects can outnumber so few carriers. At 300 K so few carriers cross the gap that they aren't given.", "The highest power factor is sought among the dopings of 10¹⁷ to 10²¹ per cm³ that give the coefficient the carriers' own sign, and leave the Fermi level within 0.5 eV of the gap. At 300, 600 and 900 K it is still rising at one of those limits. At 300 and 600 K its coefficient is under 100 μV/K in size, so the carriers' own conduction of heat would leave a poor thermoelectric.", "The remaining notes are on the crystal's structure and ground state.", "At its size, the gap in r²SCAN is typically 20 to 40% too narrow, by our tests, and can be under half the real one."]}, "run_times": {"this_property": ["r²SCAN+SOC single point with band energies, 4 runs (12 atoms, 48 k-points): from 30 s (bands at 28 k-points) to 76 s (bands at 70 k-points) on 16 vCPUs (AMD EPYC), summing to 3.5 min.", "r²SCAN+SOC single point with band energies, 2 runs (12 atoms, 48 k-points): 7.1 min (bands at 156 k-points) and 10 min (bands at 157 k-points) on 16 vCPUs (Intel Xeon).", "BoltzTraP2, band interpolation and Boltzmann transport, 3 runs (12 atoms, 34 bands): from 29 s to 47 s (both of those: 512 irreducible k-points) on 4 vCPUs (AMD EPYC), summing to 2.0 min.", "BoltzTraP2, band interpolation and search for valleys (12 atoms, 34 bands, 205 irreducible k-points): 8 s on 4 vCPUs (AMD EPYC).", "Together these used 5.6 vCPU-hours."]}}